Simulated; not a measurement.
{"formula": "MnNpO4(OH)2", "space_group": "P-1", "property": "orbital make-up of the electronic states", "method": {"name": "r²SCAN+U (U = 1.7 eV on Mn and 1 eV on Np), with Löwdin's projections of the states", "program": "dft", "known_error": "We haven't tested it with a U on an f shell, and without a U another choice of orbitals often changes a share by 10 to 60% of itself, and typically moves a centre by 0.1 eV, or by 0.3 for an early metal's d and 0.7 for a metal's p."}, "notes": ["The DFT code projects the states on free atoms' orbitals, made orthogonal by Löwdin's method, and our own script averages over energy, so counts and shares are approximate.", "A shell's centre is the mean energy of the middle 80% of its filled states, over all its element's atoms, and its marks are the means around their 10% and 90% points. Its count includes its share of the bonds, so a formally empty shell has one too.", "What a shell has below the lowest energy that is counted, as in the 2s bands of N, O and F, is left out, so its count can be short.", "Energies are from the valence-band top, and states are counted down to −12 eV. A shell may have gaps between its marks, so its centre is a mean and needn't be a level. Weight in a distant band can pull a mark far out, and the centre too.", "The U lowers the filled states of the shell that it acts on and raises the empty ones, so these figures depend on its size.", "In reality the 5f states of Np are much changed by spin–orbit coupling and by correlation, which are left out, so their figures are only a rough guide.", "The shares of the highest filled and the lowest empty state are means over any states that are degenerate with them. Those within 0.3 eV can differ, since a flatter band nearby can outweigh that state.", "The rest of the states lies in shells that aren't named, such as most elements' outer s, or in no orbital, as between the atoms. Most metals' empty p shells aren't projected on, so their neighbours' counts and shares take in part of that weight.", "The d shell of Np is wide enough to take in part of the neighbours' states, so its weight in the filled states can be too high.", "The remaining notes are on the crystal's structure and ground state.", "In our tests on oxides, the gap in r²SCAN with a U missed measured ones by 0.5 eV on average, and was about as often too wide as too narrow.", "With spin–orbit coupling a gap in r²SCAN+U is usually too narrow, so it needn't be nearer the real one than the gap without.", "r²SCAN+U can choose the wrong magnetic order, or give one to a crystal that really has none."], "caution": "The crystal's structure or ground state is in some doubt; see the notes after the results.", "structure": {"cell": {"a": 4.944, "b": 5.013, "c": 5.53, "alpha": 64.32, "beta": 65.88, "gamma": 66.29}, "sites": [["Mn", "1a", 0, 0, 0], ["Np", "1h", 0.5, 0.5, 0.5], ["O", "2i", 0.0682, 0.7768, 0.7661], ["O", "2i", 0.2759, 0.5725, 0.2737], ["O", "2i", 0.3602, 0.1293, 0.7583], ["H", "2i", 0.1222, 0.2511, 0.2176]], "relaxed_in": "r²SCAN+U (U = 1.7 eV on Mn and 1 eV on Np)", "starting_structure": "a calculated one from the Alexandria database"}, "values": {"filled_shells": {"Mn 3d": {"electrons_per_atom": 4.8, "centre_eV": -3.51, "lower_mark_eV": -5.5, "upper_mark_eV": -1.0}, "Np 6d": {"electrons_per_atom": 1.7, "centre_eV": -4.03, "lower_mark_eV": -5.7, "upper_mark_eV": -2.4}, "Np 5f": {"electrons_per_atom": 3.5, "centre_eV": -2.57, "lower_mark_eV": -4.2, "upper_mark_eV": -0.9}, "O 2p": {"electrons_per_atom": 4.6, "centre_eV": -3.13, "lower_mark_eV": -5.7, "upper_mark_eV": -1.1}, "H 1s": {"electrons_per_atom": 0.3, "centre_eV": -6.22, "lower_mark_eV": -7.0, "upper_mark_eV": -3.8}}, "shares_within_0.3_eV_of_the_valence_band_top_percent": {"O 2p": 61, "Mn 3d": 26, "Np 5f": 9, "Np 6d": 1, "the rest": 4}, "shares_within_0.3_eV_of_the_conduction_band_bottom_percent": {"Np 5f": 91, "O 2p": 6, "Mn 3d": 2, "the rest": 1}, "shares_of_the_highest_filled_state_percent": {"O 2p": 65, "Mn 3d": 31, "the rest": 4}, "shares_of_the_lowest_empty_state_percent": {"Np 5f": 81, "Mn 3d": 9, "O 2p": 7, "the rest": 3}, "other_spins_edge_below_the_valence_band_top_eV": 0.68, "other_spins_edge_above_the_conduction_band_bottom_eV": 0.13, "top_and_bottom_have_opposite_spins": false}, "ground_state": {"method": "r²SCAN+U", "program": "dft", "energy_above_hull_meV_per_atom": 100, "magnetic_order": "ferromagnetic"}, "notes_on_the_results": {"notes": ["The remaining notes are on the crystal's structure and ground state.", "The electrons with a U may settle in several states, and this is the lowest that a search found in this cell."]}, "run_times": {"this_property": ["r²SCAN+U single point with density of states (10 atoms, 6×6×6 k-mesh, 2,028-point k-mesh for the density of states, spin-polarised): 2.0 min on 16 vCPUs (Intel Xeon)."]}}